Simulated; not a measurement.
{"formula": "TiNi5Zn2", "space_group": "I4/mmm", "property": "plasma frequency and Fermi velocity", "method": {"name": "r²SCAN", "program": "The DFT code and BoltzTraP2 26.3.1", "known_error": "In our tests on 28 metals, its plasma frequencies missed the measured ones by 13% in the median and were mostly too high, most of all in the magnets Fe and FeSn, at 1.7 and 2.6 times the measured."}, "notes": ["BoltzTraP2 interpolated the bands from 1368 irreducible k-points. The sums over the Fermi surface are at 300 K, without spin–orbit coupling. The plasma frequency is Drude's, unscreened. All electrons are taken to have one mean free path λ, which isn't calculated. Correlations that make electrons heavier are left out."], "values": {"plasma_frequency_eV": 3.17, "rms_fermi_velocity_1e5_m_per_s": 2.58, "resistivity_times_mean_free_path_1e-16_ohm_m2": 14.0, "lowest_plasma_frequency_eV": 3.02, "highest_plasma_frequency_eV": 3.46, "resistivity_times_mean_free_path_along_best_axis_1e-16_ohm_m2": 13.9, "resistivity_times_mean_free_path_along_worst_axis_1e-16_ohm_m2": 14.1}, "structure": {"cell": {"a": 3.656, "c": 13.772}, "sites": [["Ti", "2a", 0, 0, 0], ["Ni", "2b", 0, 0, 0.5], ["Ni", "8g", 0, 0.5, 0.1255], ["Zn", "4e", 0, 0, 0.2519]], "relaxed_in": "r²SCAN", "starting_structure": "a calculated one from the Alexandria database"}, "ground_state": {"method": "r²SCAN", "program": "dft", "energy_above_hull_meV_per_atom": 32, "magnetic_order": "none"}, "notes_on_the_results": {"notes": ["The plasma frequency is 3.02 eV in the ab plane and 3.46 along c, with a root mean square of 3.17. On their own k-mesh, these sums have 0.66 states per eV and atom at the Fermi level.", "The resistivity times λ is 14.1 × 10⁻¹⁶ Ω m² in the ab plane and 13.9 along c, with a harmonic mean of 14.0."]}, "run_times": {"this_property": ["r²SCAN single point with band energies, 2 runs (8 atoms, 512 k-points): 14 s (bands at 87 k-points) and 21 s (bands at 212 k-points) on 4 vCPUs (AMD EPYC).", "r²SCAN single point with band energies, 6 runs (8 atoms, 512 k-points): from 10 s (bands at 320 k-points) to 15 s (bands at 684 k-points) on 16 vCPUs (AMD EPYC), summing to 74 s.", "BoltzTraP2, band interpolation and Boltzmann transport, 4 runs (8 atoms, 6 bands): from 4 s (87 irreducible k-points) to 16 s (1,368 irreducible k-points) on 4 vCPUs (AMD EPYC), summing to 31 s.", "Together these used 24 vCPU-minutes."]}}